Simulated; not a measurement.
{"formula": "AgInTeSe", "space_group": "I2_12_12_1", "property": "Bader charges", "method": {"name": "r²SCAN+rVV10, with Bader's analysis of the density", "program": "our DFT code", "known_error": "In our tests on over 100 crystals, our DFT code's and VASP's mean charges of an element differed by 0.01 e in the median, and by about 0.3 e at most, in perchlorates, where our DFT code's match a calculation with all the electrons."}, "notes": ["A Bader charge is not an oxidation state: in a salt it's usually smaller, and in an alloy it also counts how the atoms share the space.", "Our own script averages the atoms' charges, and gives any maximum of the density on a bond between two like atoms of a non-metal or metalloid to those atoms.", "The values leave out spin–orbit coupling.", "The remaining notes are on the crystal's structure and ground state.", "The ground state's two gaps alone don't show whether spin–orbit coupling has inverted the bands.", "r²SCAN+rVV10 puts Cu's and Ag's filled d levels too high, so such a compound's gap is typically 0.6 to 1.1 eV too narrow, and can close.", "With spin–orbit coupling a gap in r²SCAN+rVV10 is usually too narrow, unless the bands are inverted, so it needn't be nearer the real one than the gap without."], "structure": {"cell": {"a": 6.239, "b": 6.37, "c": 12.242}, "sites": [["Ag", "4c", 0, 0.25, 0.1101], ["In", "4c", 0, 0.25, 0.6203], ["Te", "4a", 0.7618, 0, 0.25], ["Se", "4b", 0.25, 0.9871, 0]], "relaxed_in": "r²SCAN+rVV10", "starting_structure": "a calculated one from the Materials Project"}, "values": {"mean_charges_e": {"Ag": 0.24, "In": 0.98, "Te": -0.48, "Se": -0.74}, "mean_basin_volumes_Å3": {"Ag": 24.6, "In": 22.9, "Te": 40.8, "Se": 33.3}}, "ground_state": {"method": "r²SCAN+rVV10", "program": "our DFT code", "energy_above_hull_meV_per_atom": 11, "magnetic_order": "none"}, "run_times": {"this_property": ["Our DFT code, r²SCAN+rVV10 single point with Bader charges (8 atoms, 147 k-points): 56 s on 4 vCPUs (Intel Xeon)."]}}